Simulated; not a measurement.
{"molecule": "SiBr(NMe2)2", "what": "The cross section and rate for the ionisation of bromobis(dimethylamido)silicon by electrons, with its polarisability, in the gas", "formula": "C4H12BrN2Si", "ligands": {"NMe2": "dimethylamido"}, "about": "Each species is calculated as one molecule in vacuum, in its lowest form found. Molecules are chosen to fill series, and some have never been made.", "series": ["The ions of Si(NMe2)2X, in the gas", "The ions of SiBrX2, in the gas", "The ions of SiBr₃₋ₙ(NMe2)ₙ, in the gas", "The ions of SiBr(NMe2)ₙ, in the gas"], "method": {"structure": "The lowest form found of the neutral, a doublet, from starts that the learned potential OrbMol-v2 proposed. It was relaxed in ωB97X-D3(BJ), in PySCF.", "cross_section": "The binary-encounter-Bethe (BEB) model of Kim and Rudd (Phys. Rev. A 50, 3954), a formula with no fitted constant, on the binding and kinetic energies of Hartree–Fock orbitals from PySCF 2.15.1. Those are in def2-TZVP. The level with the largest share (94%) of the orbital that ωB97X-D3(BJ)'s ion lacks is moved to ωB97M-V's vertical ionisation energy, as is any that lies above that, and the others keep Hartree–Fock's energies, which are often too deep. The rates depend strongly on those levels, so they're rougher than the peak. It's the total over all the ions that a collision gives, but leaves out excitation followed by autoionisation. Orbitals of like energies are listed together. Atoms beyond Ne have that basis uncontracted, and SBKJC core potentials, after Huo and Kim (Chem. Phys. Lett. 319, 576). Ionisation from those cores is left out.", "on_G₀W₀'s_levels": "The same sum, on ωB97X-D3(BJ)'s orbitals in that basis, with their binding energies from PySCF's G₀W₀ (density-fitted, by analytic continuation), and with no level moved. Each estimates a band of the photoelectron spectrum, without spin–orbit coupling, though beyond about 20 eV a real band often breaks up into satellites. Levels that DFT puts deeper than 40 eV only keep DFT's energies, and are marked so. A level's make-up is Löwdin's, in the free atoms' orbitals. Each spin has levels of its own, which only roughly stand for the ion's multiplets.", "dipole_and_polarisability": "ωB97M-V without its VV10 term, in PySCF, with all electrons in x2c-TZVPPall and diffuse functions. The polarisability is the electronic part alone, from the dipole in small static fields."}, "checks_against_measurements": ["On 13 measured peak cross sections of main-group molecules (etchants, CO2 and halides of Si, Ga, Ge and Sn), BEB on Hartree–Fock's levels is off by a mean of 1.54 Å² (20.6%), and it misses the limits that were set beforehand (20% in values, 50% in their differences, and 85% of those with the right sign). Its mean signed error is -9.8%, and its largest is 3.71 Å². Its differences between related molecules are 38% off, and 10 of the 11 that are clearly not zero have the right sign. On those 13, BEB on G₀W₀'s levels is off by 22.7%, and misses the limits too. On 7 more (alcohols, oxides of nitrogen and C2H2), which are too few to judge, the two are off by 12.5% and 20.6%, or 16.1% and 19.5% with a rough value for SiMe4.", "The rates, and the cross sections away from the peak, aren't checked.", "On 240 measured photoelectron bands up to 20 eV, of 50 small closed-shell molecules with no metal (matched in order), G₀W₀ is off by a mean of 0.24 eV (1.6%) and at most 1.0 eV, which passes the limit of 3% that was set beforehand. On 58 measured first bands of closed shells, many with heavy atoms, G₀W₀ is off by a mean of 0.15 eV (1.3%) and at most 0.5 eV, which passes the limit of 3% that was set beforehand. Radicals' aren't checked.", "On 16 measured polarisabilities (of hydrides, halides, three metallocenes and OsO4), ωB97M-V is off by a mean of 0.31 Å³ (3.6%), which passes the limit of 6% that was set beforehand, as do its trends. It had no case like this one, so this counts as unchecked."], "vertical_ionisation_energy_eV": {"ωB97M-V": 7.08, "PBE0-D3(BJ)": 7.14, "r²SCAN-D4": 7.08, "B2GP-PLYP-D3(BJ)": 7.05, "CCSD(T)": 7.06}, "Hartree–Fock_orbitals_[binding_eV,kinetic_eV,electrons]": [[8.4, 27.3, 1, "moved to the ionisation energy"], [9.8, 39.3, 2], [10.0, 35.8, 1], [10.6, 30.1, 1], [11.1, 19.7, 3], [11.9, 21.5, 1], [12.9, 24.6, 1], [13.3, 26.7, 1], [13.6, 36.8, 2], [14.1, 33.2, 4], [14.9, 27.2, 5], [15.3, 24.0, 1], [16.3, 34.1, 2], [16.7, 32.7, 2], [17.1, 27.4, 3], [17.5, 27.6, 2], [17.8, 29.2, 1], [19.0, 29.7, 2], [23.0, 39.0, 2], [23.8, 34.6, 2], [26.0, 36.8, 4], [27.6, 13.3, 2], [32.6, 46.6, 3], [33.2, 45.2, 1], [306.3, 436.0, 8], [423.1, 601.8, 4]], "BEB_cross_section_Å²": {"8 eV": 0.155, "10 eV": 0.514, "12 eV": 1.43, "15 eV": 3.54, "20 eV": 8.29, "30 eV": 15.3, "50 eV": 21.0, "70 eV": 22.1, "100 eV": 21.3, "200 eV": 16.7, "500 eV": 9.68, "1000 eV": 5.83}, "its_peak": {"eV": 72, "Å²": 22.1}, "BEB_rate_coefficient_for_Maxwellian_electrons_m³_per_s": {"kT = 2 eV": {"value": 8.7e-16, "with_the_methods'_highest_and_lowest_ionisation_energies": [8.5e-16, 8.8e-16]}, "kT = 3 eV": {"value": 5.6e-15, "with_the_methods'_highest_and_lowest_ionisation_energies": [5.5e-15, 5.6e-15]}, "kT = 5 eV": {"value": 3.2e-14, "with_the_methods'_highest_and_lowest_ionisation_energies": [3.2e-14, 3.2e-14]}, "kT = 10 eV": {"value": 1.6e-13, "with_the_methods'_highest_and_lowest_ionisation_energies": [1.6e-13, 1.6e-13]}}, "on_G₀W₀'s_levels": {"G₀W₀_levels_[binding_eV,kinetic_eV,electrons,make-up]": [[7.5, 28.0, 1, "31% Si 3p, 24% N 2p"], [8.8, 41.0, 2, "67% N 2p"], [9.1, 36.1, 1, "54% N 2p"], [9.7, 32.7, 1, "41% N 2p, 30% Br 4p"], [10.5, 19.9, 2, "90% Br 4p"], [10.6, 19.0, 1, "78% Br 4p"], [11.0, 19.7, 1, "62% Br 4p"], [12.1, 26.2, 1, "48% Br 4p"], [12.4, 27.6, 1, "42% Br 4p"], [12.6, 37.7, 2, "34% N 2p, 32% C 2p"], [13.3, 33.5, 4, "53% C 2p, 34% H 1s"], [14.1, 28.1, 4, "59% C 2p, 37% H 1s"], [14.2, 24.8, 2, "40% C 2p, 25% H 1s"], [15.2, 34.6, 2, "49% C 2p, 27% N 2p"], [15.5, 32.6, 2, "48% C 2p, 26% N 2p"], [15.8, 28.1, 4, "47% C 2p, 23% N 2p"], [16.3, 29.4, 2, "42% C 2p, 29% N 2p"], [17.4, 30.5, 2, "30% C 2p, 29% N 2p"], [20.5, 40.3, 2, "31% H 1s, 24% C 2s"], [21.1, 34.8, 2, "24% H 1s, 24% C 2s"], [23.1, 38.0, 4, "48% C 2s, 30% H 1s"], [23.5, 13.5, 2, "84% Br 4s"], [27.8, 47.3, 3, "45% N 2s, 23% C 2s"], [28.2, 45.7, 1, "46% N 2s, 22% C 2s"], [280.3, 435.5, 8, "99% C 1s", "DFT's"], [392.1, 601.4, 4, "100% N 1s", "DFT's"]], "BEB_cross_section_Å²": {"8 eV": 0.0717, "10 eV": 0.631, "12 eV": 1.91, "15 eV": 4.64, "20 eV": 10.2, "30 eV": 18.0, "50 eV": 24.0, "70 eV": 24.9, "100 eV": 23.9, "200 eV": 18.5, "500 eV": 10.6, "1000 eV": 6.39}, "its_peak": {"eV": 68, "Å²": 24.9}, "BEB_rate_coefficient_for_Maxwellian_electrons_m³_per_s": {"kT = 2 eV": 1e-15, "kT = 3 eV": 6.9e-15, "kT = 5 eV": 3.9e-14, "kT = 10 eV": 1.9e-13}, "agreement": "Its first level, at 7.49 eV, is 6% above ωB97M-V's vertical ionisation energy without its spin–orbit shift. Its peak is 13% above that on Hartree–Fock's levels, and its rate at kT = 3 eV is 24% above theirs."}, "in_ωB97M-V": {"dipole_moment_D": 2.73, "mean_polarisability_Å³": 18.3}, "atoms_in_ωB97X-D3(BJ)_Å": "Si 0.000 0.000 0.000; Br -0.809 1.753 -1.190; C 0.058 -0.557 2.700; N -0.561 0.190 1.613; C -1.840 0.771 1.985; H 0.993 -1.024 2.363; H -0.612 -1.353 3.075; H 0.291 0.115 3.546; H -1.707 1.483 2.819; H -2.279 1.317 1.140; H -2.557 -0.004 2.312; C 2.489 0.930 0.819; N 1.711 -0.015 0.032; C 2.473 -0.648 -1.033; H 2.919 1.725 0.182; H 1.853 1.410 1.577; H 3.321 0.419 1.337; H 2.888 0.097 -1.738; H 1.832 -1.337 -1.604; H 3.315 -1.231 -0.619", "run_times": ["ωB97X-D3(BJ) relaxations of a neutral species, with its vibrations, and its single points in four functionals and with spin–orbit coupling, and its ions at that structure, its Hartree–Fock orbitals and its dipole in small fields, in PySCF (20 atoms): 1,576 s on 8 vCPUs (AMD EPYC).", "ωB97X-D3(BJ) single points of a neutral and its cation, with the neutral's Hartree–Fock orbitals and G0W0 levels, in PySCF (20 atoms): 372 s on 8 vCPUs (AMD EPYC)."]}